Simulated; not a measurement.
{"formula": "Rb2BaThO4", "space_group": "P2/m", "property": "refractive index and optical absorption", "method": {"name": "r²SCAN by independent particles, moved to HSE06's gap, without excitons, local fields, phonons or spin–orbit coupling", "program": "dft", "known_error": "In our tests on 54 crystals with direct gaps over 1.2 eV, it missed the refractive index measured below the gap by 3% on average, while Abbe numbers were about a quarter too high, and absorption near the edge was often only half the measured."}, "notes": ["The remaining notes are on the crystal's structure and ground state.", "The gap in r²SCAN is typically 20 to 30% too narrow, by our tests.", "With spin–orbit coupling a gap in r²SCAN is usually too narrow, so it needn't be nearer the real one than the gap without."], "caution": "Some of these results are doubtful; see the notes after them.", "structure": {"cell": {"a": 6.735, "b": 3.781, "c": 6.938, "beta": 109.7}, "sites": [["Rb", "1a", 0, 0, 0], ["Rb", "1e", 0.5, 0.5, 0], ["Ba", "1f", 0, 0.5, 0.5], ["Th", "1g", 0.5, 0, 0.5], ["O", "2m", 0.2772, 0, 0.683], ["O", "2n", 0.2985, 0.5, 0.3142]], "relaxed_in": "r²SCAN", "starting_structure": "a calculated one from the Alexandria database"}, "values": {"refractive_index_at_long_wavelengths": 1.82, "electronic_permittivity": 3.33, "refractive_index_at_589_nm": 1.86, "refractive_index_at_589_nm_by_polarisation": {"at 33° from c": 1.81, "along b": 1.87, "at 13° from a": 1.9}, "birefringence_at_long_wavelengths": 0.081, "birefringence_at_589_nm": 0.09, "abbe_number": 36, "onset_of_direct_absorption_at_1_per_μm_eV": 4.53, "onset_above_band_gap_eV": 0.45, "onset_of_direct_absorption_at_10_per_μm_eV": 5.34, "direct_absorption_at_589_nm_per_μm": 0, "efficiency_of_an_ideal_solar_cell_0.5_μm_thick_by_direct_absorption_percent": 0.0}, "ground_state": {"method": "r²SCAN", "program": "dft", "energy_above_hull_meV_per_atom": 10, "magnetic_order": "none"}, "notes_on_the_results": {"notes": ["Every transition is moved up by 0.88 eV, which makes the least direct gap 4.08 eV, as in HSE06. That is also its band gap.", "The transition across r²SCAN's least direct gap, at Γ, is weak: its Kane energy 2|p|²/m is 0.31 eV, as a mean over polarisations. The first transition at that point whose mean Kane energy is 1 eV or more lies 0.93 eV higher.", "Direct absorption that is under 1 per μm, but can still matter in a thick piece, begins at the least direct gap of 4.08 eV.", "Some polarisation reaches 1 per μm at 4.16 eV, and at 4.96 eV all of them do, a spread of 0.80 eV. The first polarisation lies at 24° from a and the last at 34° from c, 80° apart.", "Up to 11 eV, the mean ε₂, smoothed by 0.1 eV, has a peak of 3.9 at 9.6 eV.", "Spin–orbit coupling, which is left out, narrows the least direct gap by 0.13 eV, and may move the onsets by as much.", "The onsets share the error of HSE06's gap. In our tests on crystals other than halides to which it gave 4 to 6 eV, HSE06 missed 14 measured band gaps by 0.4 eV on average, nearly always too narrow, and 28 edges of absorption by as much, either way."]}, "run_times": {"this_property": ["HSE06 single point with band energies (8 atoms, 45 k-points, bands at 8 k-points): 12 s on 16 vCPUs (Intel Xeon).", "r²SCAN single point with independent-particle optics (8 atoms, 96 k-points, 82 bands, k·p interpolation between the k-points): 31 s on 4 vCPUs (Intel Xeon).", "r²SCAN single point with independent-particle optics (8 atoms, 96 k-points, 1 k-point for the optics, 33 empty bands): 13 s on 4 vCPUs (Intel Xeon).", "Together these used 6.1 vCPU-minutes."]}}